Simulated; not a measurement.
{"formula": "Sr5In2Bi6", "space_group": "Pbam", "property": "electric field gradients and quadrupole couplings", "method": {"name": "r²SCAN+rVV10", "program": "dft", "known_error": "In our tests on 74 crystals, 83 quadrupole couplings of various elements lay typically 10% from the measured ones, and within 25% four times in five, though small ones can be far off."}, "notes": ["The gradients are for atoms at rest. Vzz is the tensor's principal value of largest size. A coupling is the size of eQVzz/h, for the isotope's tabulated quadrupole moment Q (Stone, IAEA, INDC(NDS)-0833, 2021, and for Bi arXiv:2503.19488). A site's number counts its element's sites in the structure's order. The gradients are calculated with harder PAW data than usual, which can change the gradients at elements other than Bi by about a tenth.", "Spin–orbit coupling is left out, which can move the gradients at and beside In and Bi. In our tests it moved some heavy elements' by next to nothing, and Bi's in Bi₂Se₃ by over half."], "caution": "Some of these results are doubtful; see the notes after them.", "structure": {"cell": {"a": 7.837, "b": 24.669, "c": 4.758}, "sites": [["Sr", "2a", 0, 0, 0], ["Sr", "4g", 0.0355, 0.4112, 0], ["Sr", "4g", 0.2311, 0.2448, 0], ["In", "4h", 0.1807, 0.1208, 0.5], ["Bi", "4g", 0.0386, 0.8642, 0], ["Bi", "4h", 0.0077, 0.6882, 0.5], ["Bi", "4h", 0.1956, 0.5024, 0.5]], "relaxed_in": "r²SCAN+rVV10", "starting_structure": "a calculated one from the Materials Project"}, "values": {"sites": {"Sr1": {"Vzz_1e21_V_per_m2": 4.27, "asymmetry": 1.0, "isotope": "87Sr", "quadrupole_coupling_size_MHz": 31.5, "highest_NQR_line_MHz": 4.8}, "Sr2": {"Vzz_1e21_V_per_m2": 3.02, "asymmetry": 0.32, "isotope": "87Sr", "quadrupole_coupling_size_MHz": 22.2, "highest_NQR_line_MHz": 3.67}, "Sr3": {"Vzz_1e21_V_per_m2": -0.83, "asymmetry": 0.93, "isotope": "87Sr", "quadrupole_coupling_size_MHz": 6.15, "highest_NQR_line_MHz": 0.95}, "In": {"Vzz_1e21_V_per_m2": 7.47, "asymmetry": 0.13, "isotope": "115In", "quadrupole_coupling_size_MHz": 140, "highest_NQR_line_MHz": 23.2}, "Bi1": {"Vzz_1e21_V_per_m2": -79.2, "asymmetry": 0.52, "Vzz_axis": "at 89° to its shortest bond (to In)", "isotope": "209Bi", "quadrupole_coupling_size_MHz": 808, "highest_NQR_line_MHz": 132}, "Bi2": {"Vzz_1e21_V_per_m2": 60.9, "asymmetry": 0.09, "Vzz_axis": "towards a neighbouring In", "isotope": "209Bi", "quadrupole_coupling_size_MHz": 621, "highest_NQR_line_MHz": 104}, "Bi3": {"Vzz_1e21_V_per_m2": 79.2, "asymmetry": 0.77, "Vzz_axis": "towards a neighbouring Bi", "isotope": "209Bi", "quadrupole_coupling_size_MHz": 808, "highest_NQR_line_MHz": 128}}}, "ground_state": {"method": "r²SCAN+rVV10", "program": "dft", "energy_above_hull_meV_per_atom": 0, "magnetic_order": "none"}, "notes_on_the_results": {"notes": ["By Löwdin's projections, Bi1's p orbital along the axis of Vzz holds 1.44 electrons, and the two across it 1.07 each on average; Bi2's p orbital along the axis of Vzz holds 1.07 electrons, and the two across it 1.37 each on average; Bi3's p orbital along the axis of Vzz holds 0.95 electrons, and the two across it 1.31 each on average. These counts move charge from anions to cations, so they compare only between sites with like neighbours, and to about 0.03 electron. In our tests such counts followed large changes of a gradient, but not always those of about 10%.", "At Sr1, Sr2, Sr3 and In, a coarser mesh of k-points may change the gradient by up to a quarter, or by 0.04 × 10²¹ V/m² where it is small.", "Where the asymmetry is near 1, Vzz's sign and axis say little."]}, "run_times": {"this_property": ["r²SCAN+rVV10 single point with electric field gradients, 2 runs (26 atoms, 800 eV cutoff): 1.9 min (60 k-points) and 2.7 min (140 k-points) on 16 vCPUs (AMD EPYC).", "r²SCAN+rVV10 single point (26 atoms, 120 k-points): 47 s on 16 vCPUs (AMD EPYC).", "Together these used 86 vCPU-minutes."]}}